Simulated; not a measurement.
{"material": "monolayer SnO on PtTe₂", "family": "contacts to monolayer semiconductors", "design": {"channel": "SnO", "contact": "PtTe2", "face": null}, "system": "monolayer SnO on PtTe₂", "channel": "SnO", "contact": "PtTe₂", "contact_structure": "1T", "contact_face": "(0001)", "method": "One unstrained sheet on a slab of the contact, relaxed in r²SCAN+rVV10 by our DFT code, with 0.1 eV of Gaussian smearing, from a structure that the learned potential PET-MAD had chosen and relaxed. The free sheet's HSE06 band edges, with spin–orbit shifts from r²SCAN in VASP, are placed by the electrostatic potential at the sheet's innermost atoms. The values are the cells' weighted mean.", "check_against_measurements": {"summary": "Against published spectra of 18 monolayers on clean conductors (such as those of Bruix et al.), hole barriers were 0.20 eV off (root mean square, and 0.64 at worst), and the change from one channel to another 0.13 eV off, while three monolayer transistors' electron barriers (Xing et al. and Liu et al.) were 0.16 to 0.63 eV under the calculated ones. The change from one contact to another is much less sure: in those spectra it was 0.23 eV off, no better than predicting no change (0.20), and in devices, mostly of thicker flakes that were calculated as one sheet, it was 0.34 eV off against 0.42, a gain that rests on one laboratory's series, with only 5 of 14 large calculated changes measured at half their size or more. One more measured contact gave no result, as its relaxation didn't settle. A later comparison, with one spectrum each of MoSSe, WSSe, PtTe₂, phosphorene, arsenene and PbI₂ (such as that of Sakano et al.), was worse: their hole barriers were 0.38 eV off (0.73 for phosphorene), and a change of channel 0.41 eV, against 0.73 for predicting none. Beyond those, only the dichalcogenides of Mo and W, PtSe₂, InSe and GaSe were compared. The other properties, the metallic compounds and most of the other contacts weren't.", "properties": {"electron barrier": {"bar": "missed, with an error of 0.23 eV in a change of contact in spectra, against 0.20 for predicting no change, though it met the bar in devices and, over all the spectra, for a change of channel", "least_change_taken_as_resolved": "0.45 eV"}, "hole barrier": {"bar": "missed, with an error of 0.23 eV in a change of contact in spectra, against 0.20 for predicting no change, though it met the bar in devices and, over all the spectra, for a change of channel", "least_change_taken_as_resolved": "0.45 eV"}}, "failed": {"a barrier's change between two contacts, against spectra": "an error in a change of 0.23 eV, against a bar of 0.40 and 0.20 for predicting no change, though it beat that against devices"}}, "limits": "This is an ideal, clean and static contact to an undoped sheet, unlike a metal that is evaporated straight onto one. The free sheet's edges are moved rigidly, which leaves out the contact's screening of the gap and the mixing of their states. Barriers read from transistors can be far lower. Only pure Fe, Co and Ni have spin, and no charge density wave is looked for, though a contact's free top layer can relax into one. The sheet can shift one thin slab's work function by up to about 0.3 eV.", "definitions": "The electron barrier is the sheet's conduction edge less the Fermi level, and the hole barrier the Fermi level less its valence edge. The spacing is between the two facing planes of atoms. The work of separation parts the two without letting either relax.", "free_sheet": {"structure": "litharge type", "lattice_A": [3.755, 3.755], "ionisation_energy_eV": 6.131, "electron_affinity_eV": 2.143}, "values": {"electron_barrier_eV": 2.013, "hole_barrier_eV": 1.976, "work_function_of_slab_underside_eV": 4.412, "vacuum_level_change_on_adding_sheet_eV": -0.228, "rigid_work_of_separation_J_per_m2": 0.232, "spacing_between_outer_planes_A": 3.618}, "cells": [{"contact_thickness": "2 layers", "contact_strains": [0.0331, -0.0352], "area_A2": 169.19, "weight": 1, "values": {"electron_barrier_eV": 2.013, "hole_barrier_eV": 1.976, "work_function_of_slab_underside_eV": 4.412, "vacuum_level_change_on_adding_sheet_eV": -0.228, "rigid_work_of_separation_J_per_m2": 0.232, "spacing_between_outer_planes_A": 3.618}, "largest_force_eV_per_A": 0.017, "structure_from_learned_potential": {"cell_A": [[3.755, 11.265, 0.0], [-15.019, 0.0, 0.0], [0.0, 0.0, 28.586]], "symbols": ["Sn", "Sn", "O", "O", "Sn", "Sn", "O", "O", "Sn", "Sn", "O", "O", "Sn", "Sn", "O", "O", "Sn", "Sn", "O", "O", "Sn", "Sn", "O", "O", "Sn", "Sn", "O", "O", "Sn", "Sn", "O", "O", "Sn", "Sn", "O", "O", "Sn", "Sn", "O", "O", "Sn", "Sn", "O", "O", "Sn", "Sn", "O", "O", "Te", "Te", "Te", "Te", "Te", "Te", "Te", "Te", "Te", "Te", "Te", "Te", "Pt", "Pt", "Pt", "Pt", "Pt", "Pt", "Pt", "Pt", "Pt", "Pt", "Pt", "Pt", "Te", "Te", "Te", "Te", "Te", "Te", "Te", "Te", "Te", "Te", "Te", "Te", "Te", "Te", "Te", "Te", "Te", "Te", "Te", "Te", "Te", "Te", "Te", "Te", "Pt", "Pt", "Pt", "Pt", "Pt", "Pt", "Pt", "Pt", "Pt", "Pt", "Pt", "Pt", "Te", "Te", "Te", "Te", "Te", "Te", "Te", "Te", "Te", "Te", "Te", "Te"], "positions_A": [[-12.993, 7.306, 21.497], [-11.164, 9.158, 19.056], [-13.023, 9.166, 20.284], [-11.148, 7.297, 20.261], [-13.0, 11.056, 21.434], [-11.14, 12.952, 19.074], [-13.04, 12.918, 20.223], [-11.152, 11.051, 20.208], [-13.053, 14.78, 21.432], [-11.145, 16.706, 19.151], [-13.037, 16.684, 20.306], [-11.162, 14.81, 20.289], [-9.26, 7.32, 21.415], [-7.342, 9.213, 19.11], [-9.267, 9.182, 20.206], [-7.394, 7.298, 20.224], [-9.304, 11.034, 21.433], [-7.371, 12.968, 19.191], [-9.286, 12.938, 20.306], [-7.393, 11.069, 20.33], [-9.308, 14.801, 21.51], [-7.417, 16.656, 19.138], [-9.278, 16.685, 20.348], [-7.401, 14.824, 20.398], [-5.554, 7.26, 21.474], [-3.62, 9.2, 19.252], [-5.525, 9.181, 20.385], [-3.648, 7.288, 20.359], [-5.561, 11.046, 21.586], [-3.67, 12.896, 19.24], [-5.53, 12.941, 20.442], [-3.648, 11.054, 20.481], [-5.507, 14.856, 21.541], [-3.657, 16.659, 19.086], [-5.521, 16.685, 20.285], [-3.642, 14.816, 20.339], [-1.776, 7.249, 21.554], [0.074, 9.138, 19.193], [-1.766, 9.166, 20.453], [0.11, 7.286, 20.399], [-1.731, 11.063, 21.586], [0.065, 12.888, 19.113], [-1.768, 12.92, 20.37], [0.103, 11.035, 20.337], [-1.739, 14.838, 21.465], [0.127, 16.713, 19.097], [-1.769, 16.685, 20.236], [0.105, 14.806, 20.226], [0.089, -0.211, 15.368], [1.347, 3.536, 15.397], [-2.719, 2.613, 15.341], [-6.775, 1.651, 15.308], [-10.846, 0.692, 15.338], [2.579, 7.294, 15.399], [-1.487, 6.369, 15.376], [-5.54, 5.408, 15.349], [-9.592, 4.456, 15.377], [-0.237, 10.141, 15.34], [-4.31, 9.168, 15.322], [-8.376, 8.207, 15.358], [-0.436, 2.027, 13.979], [0.801, 5.777, 14.004], [-3.261, 4.85, 13.962], [-7.332, 3.899, 13.954], [-11.398, 2.952, 13.993], [2.056, 9.53, 13.988], [-2.015, 8.598, 13.961], [-6.092, 7.647, 13.956], [-10.162, 6.701, 13.992], [-4.505, 1.093, 13.93], [-8.583, 0.137, 13.929], [-8.898, 10.456, 13.972], [-2.209, 0.498, 12.593], [-0.973, 4.263, 12.608], [-5.044, 3.337, 12.573], [-9.129, 2.387, 12.588], [-13.179, 1.436, 12.612], [0.273, 8.004, 12.614], [-3.803, 7.079, 12.588], [-7.892, 6.13, 12.595], [-11.952, 5.183, 12.625], [-2.535, 10.827, 12.567], [-6.628, 9.879, 12.581], [-10.696, 8.932, 12.615], [0.0, 0.0, 9.773], [1.252, 3.755, 9.773], [-2.816, 2.816, 9.773], [-6.884, 1.877, 9.773], [-10.952, 0.939, 9.773], [2.503, 7.51, 9.773], [-1.564, 6.571, 9.773], [-5.632, 5.632, 9.773], [-9.7, 4.694, 9.773], [-0.313, 10.326, 9.773], [-4.381, 9.387, 9.773], [-8.448, 8.448, 9.773], [-0.522, 2.19, 8.395], [0.73, 5.945, 8.395], [-3.338, 5.006, 8.395], [-7.405, 4.068, 8.395], [-11.473, 3.129, 8.395], [1.982, 9.7, 8.395], [-2.086, 8.761, 8.395], [-6.154, 7.823, 8.395], [-10.222, 6.884, 8.395], [-4.589, 1.252, 8.395], [-8.657, 0.313, 8.395], [-8.97, 10.639, 8.395], [-2.295, 0.626, 7.0], [-1.043, 4.381, 7.0], [-5.111, 3.442, 7.0], [-9.179, 2.503, 7.0], [-13.246, 1.564, 7.0], [0.209, 8.136, 7.0], [-3.859, 7.197, 7.0], [-7.927, 6.258, 7.0], [-11.995, 5.319, 7.0], [-2.608, 10.952, 7.0], [-6.675, 10.013, 7.0], [-10.743, 9.074, 7.0]]}, "structure_after_dft": {"cell_A": [[3.755, 11.265, 0.0], [-15.019, 0.0, 0.0], [0.0, 0.0, 28.586]], "symbols": ["Sn", "Sn", "O", "O", "Sn", "Sn", "O", "O", "Sn", "Sn", "O", "O", "Sn", "Sn", "O", "O", "Sn", "Sn", "O", "O", "Sn", "Sn", "O", "O", "Sn", "Sn", "O", "O", "Sn", "Sn", "O", "O", "Sn", "Sn", "O", "O", "Sn", "Sn", "O", "O", "Sn", "Sn", "O", "O", "Sn", "Sn", "O", "O", "Te", "Te", "Te", "Te", "Te", "Te", "Te", "Te", "Te", "Te", "Te", "Te", "Pt", "Pt", "Pt", "Pt", "Pt", "Pt", "Pt", "Pt", "Pt", "Pt", "Pt", "Pt", "Te", "Te", "Te", "Te", "Te", "Te", "Te", "Te", "Te", "Te", "Te", "Te", "Te", "Te", "Te", "Te", "Te", "Te", "Te", "Te", "Te", "Te", "Te", "Te", "Pt", "Pt", "Pt", "Pt", "Pt", "Pt", "Pt", "Pt", "Pt", "Pt", "Pt", "Pt", "Te", "Te", "Te", "Te", "Te", "Te", "Te", "Te", "Te", "Te", "Te", "Te"], "positions_A": [[-12.989, 7.297, 21.354], [-11.174, 9.123, 18.879], [-13.012, 9.146, 20.134], [-11.132, 7.283, 20.127], [-12.974, 11.071, 21.236], [-11.148, 12.966, 18.849], [-13.042, 12.916, 19.997], [-11.153, 11.049, 19.964], [-13.07, 14.779, 21.198], [-11.132, 16.731, 18.968], [-13.055, 16.686, 20.077], [-11.173, 14.823, 20.073], [-9.222, 7.332, 21.224], [-7.343, 9.232, 18.895], [-9.262, 9.18, 19.997], [-7.384, 7.302, 19.976], [-9.322, 11.042, 21.211], [-7.356, 12.992, 19.034], [-9.295, 12.955, 20.09], [-7.406, 11.078, 20.129], [-9.334, 14.797, 21.324], [-7.408, 16.658, 18.995], [-9.277, 16.688, 20.182], [-7.395, 14.832, 20.256], [-5.555, 7.26, 21.232], [-3.598, 9.237, 19.079], [-5.528, 9.197, 20.161], [-3.658, 7.298, 20.114], [-5.587, 11.025, 21.42], [-3.687, 12.872, 19.099], [-5.535, 12.936, 20.31], [-3.65, 11.05, 20.361], [-5.494, 14.862, 21.391], [-3.668, 16.634, 18.888], [-5.497, 16.68, 20.122], [-3.636, 14.797, 20.16], [-1.813, 7.226, 21.367], [0.075, 9.124, 19.06], [-1.765, 9.167, 20.31], [0.101, 7.275, 20.264], [-1.72, 11.065, 21.443], [0.043, 12.85, 18.916], [-1.765, 12.9, 20.196], [0.118, 11.022, 20.182], [-1.722, 14.84, 21.254], [0.124, 16.708, 18.861], [-1.767, 16.675, 20.008], [0.097, 14.79, 19.981], [0.07, -0.198, 15.361], [1.332, 3.544, 15.375], [-2.728, 2.636, 15.338], [-6.781, 1.673, 15.304], [-10.862, 0.704, 15.328], [2.551, 7.295, 15.381], [-1.507, 6.382, 15.358], [-5.554, 5.419, 15.325], [-9.612, 4.455, 15.351], [-0.254, 10.16, 15.336], [-4.328, 9.179, 15.309], [-8.397, 8.208, 15.341], [-0.449, 2.031, 13.965], [0.785, 5.78, 13.984], [-3.271, 4.859, 13.942], [-7.344, 3.905, 13.932], [-11.413, 2.952, 13.968], [2.041, 9.534, 13.981], [-2.028, 8.609, 13.949], [-6.108, 7.653, 13.937], [-10.181, 6.7, 13.976], [-4.512, 1.106, 13.922], [-8.592, 0.147, 13.921], [-8.914, 10.457, 13.963], [-2.221, 0.498, 12.609], [-0.985, 4.26, 12.614], [-5.052, 3.336, 12.581], [-9.134, 2.382, 12.594], [-13.193, 1.428, 12.62], [0.26, 8.009, 12.627], [-3.814, 7.083, 12.596], [-7.905, 6.131, 12.601], [-11.964, 5.18, 12.63], [-2.542, 10.836, 12.586], [-6.636, 9.884, 12.597], [-10.709, 8.932, 12.63], [0.0, 0.0, 10.006], [1.252, 3.755, 10.006], [-2.816, 2.816, 10.006], [-6.884, 1.877, 10.006], [-10.952, 0.939, 10.006], [2.503, 7.51, 10.006], [-1.564, 6.571, 10.006], [-5.632, 5.632, 10.006], [-9.7, 4.694, 10.006], [-0.313, 10.326, 10.006], [-4.381, 9.387, 10.006], [-8.448, 8.448, 10.006], [-0.522, 2.19, 8.657], [0.73, 5.945, 8.657], [-3.338, 5.006, 8.657], [-7.405, 4.068, 8.657], [-11.473, 3.129, 8.657], [1.982, 9.7, 8.657], [-2.086, 8.761, 8.657], [-6.154, 7.823, 8.657], [-10.222, 6.884, 8.657], [-4.589, 1.252, 8.657], [-8.657, 0.313, 8.657], [-8.97, 10.639, 8.657], [-2.295, 0.626, 7.264], [-1.043, 4.381, 7.264], [-5.111, 3.442, 7.264], [-9.179, 2.503, 7.264], [-13.246, 1.564, 7.264], [0.209, 8.136, 7.264], [-3.859, 7.197, 7.264], [-7.927, 6.258, 7.264], [-11.995, 5.319, 7.264], [-2.608, 10.952, 7.264], [-6.675, 10.013, 7.264], [-10.743, 9.074, 7.264]]}}], "run_times": ["starting structure from the learned potential PET-MAD (120 atoms): 60 s on 16 vCPUs (AMD EPYC).", "r²SCAN+rVV10 relaxation in our DFT code (120 atoms): 3,379 s on 60 vCPUs (Intel Xeon).", "r²SCAN+rVV10 single point in our DFT code (120 atoms): 269 s on 60 vCPUs (Intel Xeon).", "r²SCAN+rVV10 single points on the whole and its two parts in our DFT code (120 atoms): 677 s on 60 vCPUs (Intel Xeon)."]}